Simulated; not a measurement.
{"formula": "Ni2FeTe3", "space_group": "P2_1/m", "property": "orbital make-up of the electronic states", "method": {"name": "r²SCAN+rVV10, with Löwdin's projections of the states", "program": "our DFT code", "known_error": "In our tests on 61 crystals, our DFT code and VASP agreed within 0.05 eV on a centre and 1 point on a share nine times in ten, but another choice of orbitals often changes a share by 10 to 60% of itself, and typically moves a centre by 0.1 eV, or by 0.3 for an early metal's d and 0.7 for a metal's p."}, "notes": ["Our DFT code projects the states on free atoms' orbitals, made orthogonal by Löwdin's method, and our own script averages over energy, so counts and shares are approximate.", "A shell's centre is the mean energy of the middle 80% of its filled states, over all its element's atoms, and its marks are the means around their 10% and 90% points. Its count includes its share of the bonds, so a formally empty shell has one too.", "Energies are from the Fermi level, and states are counted down to −12 eV, or −17 for Te 5s and Te 5p. A shell may have gaps between its marks, so its centre is a mean and needn't be a level. Weight in a distant band can pull a mark far out, and the centre too.", "Densities of states are of both spins, and are converged to about 5%, except beside narrow peaks and in dips. Those at the Fermi level are averaged over about 0.1 eV, so beside a steep edge they take in its tail.", "The rest of the states lies in shells that aren't named, such as most elements' outer s, or in no orbital, as between the atoms. Most metals' empty p shells aren't projected on, so their neighbours' counts and shares take in part of that weight.", "These states are calculated without spin–orbit coupling, which would split Te 5p.", "The remaining notes are on the crystal's structure and ground state.", "r²SCAN+rVV10 can give a metal moments that are too large, or that the real one lacks, and can choose the wrong order."], "values": {"filled_shells": {"Ni 3d": {"electrons_per_atom": 8.9, "centre_eV": -2.11, "lower_mark_eV": -3.9, "upper_mark_eV": -0.7}, "Fe 3d": {"electrons_per_atom": 6.6, "centre_eV": -3.29, "lower_mark_eV": -4.9, "upper_mark_eV": -0.8}, "Te 5s": {"electrons_per_atom": 1.9, "centre_eV": -11.81, "lower_mark_eV": -12.9, "upper_mark_eV": -7.1}, "Te 5p": {"electrons_per_atom": 4.3, "centre_eV": -3.62, "lower_mark_eV": -5.9, "upper_mark_eV": -0.8}}, "states_at_the_fermi_level_per_eV_per_atom": 0.55, "mean_states_per_eV_per_atom_in_ranges_from_the_fermi_level": {"−1.5 to 0 eV": 0.98, "−0.3 to 0 eV": 0.65, "0 to 0.3 eV": 0.5, "0 to 1.5 eV": 0.71}, "shares_at_the_fermi_level_percent": {"Te 5p": 39, "Ni 3d": 37, "Fe 3d": 18, "Te 5s": 1, "the rest": 5}, "states_at_the_fermi_level_per_eV_per_atom_of_its_element": {"Ni 3d": 0.61, "Fe 3d": 0.6, "Te 5s": 0.011, "Te 5p": 0.43}}, "structure": {"cell": {"a": 7.379, "b": 3.683, "c": 9.783, "beta": 106.97}, "sites": [["Ni", "2e", 0.0409, 0.25, 0.4277], ["Ni", "2e", 0.604, 0.25, 0.0934], ["Fe", "2e", 0.2071, 0.25, 0.7068], ["Te", "2e", 0.5729, 0.25, 0.8308], ["Te", "2e", 0.7264, 0.25, 0.4929], ["Te", "2e", 0.9553, 0.25, 0.1641]], "relaxed_in": "r²SCAN+rVV10", "starting_structure": "a calculated one from the Alexandria database"}, "ground_state": {"method": "r²SCAN+rVV10", "program": "our DFT code", "energy_above_hull_meV_per_atom": 54, "magnetic_order": "ferromagnetic"}, "notes_on_the_results": {"notes": ["Within 1.5 eV of the Fermi level the density of states, per eV and atom and averaged over about 0.1 eV, is highest (1.75) at the lower end of that range. Within 1.5 eV of the Fermi level it is lowest (0.45) at +0.25 eV."]}, "run_times": {"this_property": ["Our DFT code, r²SCAN+rVV10 single point with density of states (12 atoms, 200 k-points, 1,260-point k-mesh for the density of states, spin-polarised): 2.3 min on 16 vCPUs (AMD EPYC)."]}}